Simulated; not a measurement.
{"formula": "LiAgPuO4", "space_group": "Imma", "property": "refractive index and optical absorption", "method": {"name": "r²SCAN by independent particles, moved to HSE06's gap, without excitons, local fields, phonons or spin–orbit coupling", "program": "dft", "known_error": "We have no test on magnets, and in our tests on 54 other crystals with direct gaps over 1.2 eV, it missed the refractive index measured below the gap by 3% on average."}, "notes": ["Spin–orbit coupling, which is left out, splits a partly filled f shell, and may change the gap and this spectrum markedly.", "The onsets share the error of HSE06's gap. We have no test on such magnets, and in our tests on four magnetic dioxides of actinides HSE06 missed the measured gap by 0.3 eV on average.", "The remaining notes are on the crystal's structure and ground state.", "A partly filled 5f shell has several states in r²SCAN, and a calculation can end in one that is up to 0.1 eV per atom above the lowest, with another gap and another ranking of the magnetic orders.", "r²SCAN puts the filled 5f levels of plutonium too high and the empty ones too low, so the real gap may be much wider than r²SCAN's, as it was by 1.5 to 2 eV in our tests of three dioxides.", "r²SCAN can choose the wrong magnetic order, or give one to a crystal that really has none."], "caution": "Some of these results are doubtful; see the notes after them.", "values": {"refractive_index_at_long_wavelengths": 2.46, "electronic_permittivity": 6.08, "refractive_index_at_589_nm": 2.78, "refractive_index_at_589_nm_by_polarisation": {"along a": 2.54, "along b": 3.18, "along c": 2.62}, "birefringence_at_long_wavelengths": 0.466, "birefringence_at_589_nm": 0.739, "abbe_number": null, "onset_of_direct_absorption_at_1_per_μm_eV": 1.83, "onset_above_band_gap_eV": 0.05, "onset_of_direct_absorption_at_10_per_μm_eV": 1.93, "direct_absorption_at_589_nm_per_μm": 29, "efficiency_of_an_ideal_solar_cell_0.5_μm_thick_by_direct_absorption_percent": 25.8}, "structure": {"cell": {"a": 6.79, "b": 7.015, "c": 7.972}, "sites": [["Li", "4c", 0.25, 0.25, 0.25], ["Ag", "4e", 0, 0.25, 0.576], ["Pu", "4a", 0, 0, 0], ["O", "8h", 0, 0.0285, 0.2317], ["O", "8i", 0.1969, 0.25, 0.0011]], "relaxed_in": "r²SCAN", "starting_structure": "a calculated one from the Alexandria database"}, "ground_state": {"method": "r²SCAN", "program": "dft", "energy_above_hull_meV_per_atom": 34, "magnetic_order": "antiferromagnetic", "kind_of_order_is_decided_in_this_method": false}, "notes_on_the_results": {"notes": ["Every transition is moved up by 1.02 eV, which makes the least direct gap 1.80 eV, as in HSE06. That is also its band gap, to within 0.02 eV.", "The transition across r²SCAN's least direct gap is forbidden or nearly so: its Kane energy 2|p|²/m is under 0.01 eV. No transition at that point up to 3.0 eV higher has a mean Kane energy of 1 eV.", "Some polarisation reaches 1 per μm at 1.81 eV, and at 1.92 eV all of them do, a spread of 0.11 eV. By axis, it is first reached at 1.81 eV along a, 1.84 eV along b and 1.92 eV along c.", "Up to 9 eV, the mean ε₂, smoothed by 0.1 eV, has peaks of 7.4 at 2.0 eV, 3.8 at 2.8 eV, 3.6 at 4.6 eV and 3.9 at 6.8 eV.", "Light of 589 nm lies above the direct gap, so the index there is the real part of a complex one, which we haven't tested and which can change fast with the wavelength. The mean index doesn't rise from 656 nm to 486, where it is 3.48 and 2.59, so it has no Abbe number.", "The mean indices, the absorption, its onsets and the efficiency are from n and k averaged over the three principal polarisations, whose permittivities are the eigenvalues of the complex tensor. The electronic permittivity is the mean of those eigenvalues in the static limit, and so needn't be the mean index squared. At 589 nm the three polarisations have indices of 2.57, 2.59 and 3.18, and coefficients 4πk/λ of 7.6, 2.0 and 79 per μm. The principal polarisations aren't all linear here, so their indices differ from those of linear ones, which give the birefringence. The calculated state has less symmetry than the space group, so the principal polarisations aren't those that the space group singles out, and this spectrum is that of one domain. The onsets that are given for single polarisations are for linear ones, which needn't be these. Where the polarisations differ much, a real film or powder can be far from their mean, depending on its grains' size and orientation. Strong transitions at lower photon energies push at least one polarisation's ε₁ near or below zero there. Local fields and those transitions' lifetimes would move and weaken that resonance, so the values at this wavelength are only rough.", "Sunlight (AM1.5G) offers 20.2 mA/cm² above the band gap of 1.78 eV, of which a film 500 nm thick on a mirror, with no reflection at its front, absorbs 18.9. With only the radiative loss of a perfect absorber with that gap, a film's efficiency would be 25.8%. That is as uncertain as the absorption near the edge.", "The shift exceeds the gap that it corrects, so the strength of the absorption near the edge is uncertain. Where that absorption is strong, the index is uncertain too, even at long wavelengths. In a magnet one shift for all transitions is crude, and those within an ion's own shell, which colour many such crystals, are missing. Its magnetic order, with its orbitals, has less symmetry than the given structure, and so adds to any difference between polarisations. Domains, or warmth, would average that part out. With Pu, spin–orbit coupling could lower the edge by anything from almost nothing to about 1.2 eV, and no value from this spectrum is corrected for that. If p, d or f levels of Pu form a band edge, spin–orbit coupling mixes them, which can brighten a weak or forbidden transition, though not one that parity forbids, and can shrink the spread between polarisations. r²SCAN misplaces the f levels of Pu, so the transitions from or to them are unreliable.", "The order of its spins splits polarisations that the given structure makes alike, so the spread of the onsets is unsure, and the birefringence may owe something to that order.", "The remaining notes are on the crystal's structure and ground state.", "The ground state's moments on plutonium are the spins alone, without the orbital moments that spin–orbit coupling brings. The real moments on plutonium, and their order, may be quite different, or they may vanish.", "The magnetic order is undecided, since the lowest states are too close to rank with confidence.", "The gap depends on the order: in r²SCAN and on the same k-points, another state, with a net moment of 2.0 μB per formula unit, has a gap that is 0.11 eV narrower."]}, "run_times": {"this_property": ["HSE06 single point with band energies, 2 runs (28 atoms, 18 k-points, bands at 6 k-points, spin-polarised): 11 to 24 min each on 16 vCPUs (AMD EPYC).", "PBEsol+U single point, 2 runs (28 atoms, 9 k-points, spin-polarised): 23 to 34 s each on 4 vCPUs.", "PBEsol+U search for the lowest filling of the orbitals (28 atoms, 9 k-points, spin-polarised, light settings): 9.4 min on 4 vCPUs (Intel Xeon).", "r²SCAN single point with independent-particle optics, 2 runs (28 atoms, 108 k-points, spin-polarised): 42 s (1 k-point for the optics, 84 empty bands) and 40 min (131 empty bands, k·p interpolation between the k-points) on 16 vCPUs.", "Together these used 21 vCPU-hours."]}}